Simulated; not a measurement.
{"formula": "PbAcAg2F8", "space_group": "P-1", "property": "relaxed structure and formation energy", "method": {"name": "r²SCAN", "program": "dft", "known_error": "On oxides and halides in our tests, it missed measured formation enthalpies by 0.07 eV per atom and volumes by 1% on average."}, "notes": ["The values with spin–orbit coupling rest on a further run, with no atom moved and the spins started along c. All the others leave it out. In our tests on four compounds of Pb, formation energies lay 0.12 eV per atom below measured enthalpies on average without the coupling, and 0.03 below with it.", "The hull is built from a list of measured and predicted phases of these elements, in the same method. Most of those were relaxed by a learned potential and then loosely by DFT, which in a few left the potential's cell as it was.", "In our tests the cohesive energies of 22 transition metals missed by 0.4 eV per atom on average, and a compound carries its elements' errors in proportion.", "Without spin–orbit coupling, which lowers free atoms of Tl, Pb, Bi and Po, the cohesive energy is too high.", "The states at the Fermi level are averaged over about 0.1 eV.", "A label such as F1 counts that element's sites, in the structure's order.", "The formation energy is relative to fcc Ag, fcc Pb, fcc Ac and F₂ molecules.", "Our list of phases has no other structure of this formula, so none was compared.", "Actinium has no stable isotope, so this crystal is radioactive.", "Without a U, r²SCAN can turn an insulating oxide or halide with moments into a metal.", "r²SCAN can give a metal moments that are too large, or that the real one lacks, and can choose the wrong order."], "caution": "Some of these results are doubtful; see the notes after them.", "values": {"formation_energy_eV_per_atom": -2.626, "energy_above_hull_meV_per_atom": 74, "cohesive_energy_eV_per_atom": 4.22, "band_gap_eV": 0.0, "states_at_fermi_level_per_eV_per_atom": 0.7, "unenhanced_sommerfeld_coefficient_mJ_per_K2_per_mol_of_atoms": 1.65, "density_g_per_cm3": 6.73, "volume_Å3_per_atom": 16.48, "magnetic_order": "ferromagnetic", "kind_of_order_is_decided_in_this_method": false, "net_moment_μB_per_formula_unit": 1.0, "formation_energy_with_spin_orbit_eV_per_atom": -2.593, "band_gap_with_spin_orbit_eV": 0.0, "states_at_fermi_level_with_spin_orbit_per_eV_per_atom": 0.7, "dimensions_of_bonding": 3, "is_polar": false, "nearest_neighbours_Å": {"Ag–F": 2.2, "Ac–F": 2.48, "Pb–F": 2.52}, "neighbours": {"Ag": "6 F (4 at 2.20 to 2.29 and 2 at 2.58 to 2.71 Å) [1 more F at 2.99 Å]", "Pb": "8 F at 2.52 to 2.58 Å [PbF₈ cube]", "Ac": "8 F at 2.48 to 2.54 Å [AcF₈ cube]", "F1": "2 Ag at 2.28 and 2.71 Å, 1 Ac at 2.51 Å and 1 Pb at 2.53 Å", "F2": "1 Ag at 2.25 Å, 1 Ac at 2.48 Å and 1 Pb at 2.58 Å", "F3": "2 Ag at 2.20 and 2.58 Å and 2 Pb at 2.52 and 2.57 Å", "F4": "1 Ag at 2.29 Å and 2 Ac at 2.50 and 2.54 Å"}, "shortest_distances_of_other_pairs_Å": {"Ag–Pb": 3.76, "Ag–Ag": 3.84, "Ag–Ac": 3.91}, "lowest_mixture_of_other_formulas": [{"formula": "AgPbF4", "space_group": "I4/mcm", "share_of_atoms": 0.5, "formation_energy_eV_per_atom": -1.962, "structure_is_from": "Alexandria"}, {"formula": "AcF3", "space_group": "P6_3cm", "share_of_atoms": 0.333, "formation_energy_eV_per_atom": -4.577, "structure_is_by_analogy": true}, {"formula": "AgF", "space_group": "P6_3/mmc", "share_of_atoms": 0.167, "formation_energy_eV_per_atom": -1.159, "structure_is_from": "our own calculations"}], "energy_above_that_mixture_meV_per_atom": 74}, "structure": {"cell": {"a": 4.21, "b": 5.677, "c": 8.345, "alpha": 84.69, "beta": 89.88, "gamma": 84.81}, "sites": [["Ag", "2i", 0.4815, 0.4883, 0.2302], ["Pb", "1a", 0, 0, 0], ["Ac", "1b", 0, 0, 0.5], ["F", "2i", 0.0505, 0.749, 0.7645], ["F", "2i", 0.059, 0.747, 0.2734], ["F", "2i", 0.4614, 0.2541, 0.9798], ["F", "2i", 0.4655, 0.2444, 0.4645]], "relaxed_in": "r²SCAN", "before_relaxation": {"source": "a calculated one from the Alexandria database", "space_group": "P-1", "cell": {"a": 4.261, "b": 5.811, "c": 8.468, "alpha": 84.31, "beta": 89.61, "gamma": 84.1}, "sites": [["Ag", "2i", 0.483, 0.4889, 0.2319], ["Pb", "1a", 0, 0, 0], ["Ac", "1b", 0, 0, 0.5], ["F", "2i", 0.0569, 0.7551, 0.7642], ["F", "2i", 0.0656, 0.7514, 0.2769], ["F", "2i", 0.4577, 0.251, 0.9762], ["F", "2i", 0.4609, 0.2377, 0.4629]]}}, "notes_on_the_results": {"notes": ["DFT reaches this structure both by itself and after a learned potential has taken the relaxation's first steps. No distortion of lower symmetry was looked for, except any that an order of spins or orbitals brings, so the crystal may be unstable against one.", "Through its 6 F, Ag shares edges with 1 Ag, 3 Pb and 2 Ac, and corners with 2 Ag (Ag–F–Ag 115°), 1 Pb and 1 Ac. Through its 8 F, Pb shares edges with 6 Ag, 2 Pb and 2 Ac, and corners with 2 Ag. Through its 8 F, Ac shares edges with 4 Ag, 2 Pb and 2 Ac, and corners with 2 Ag.", "The AgF in the mixture lies 20 meV per atom below a measured form, which is in space group Fm-3m (COD 9008598).", "The magnetic order is undecided, since the lowest states are too close to rank with confidence.", "Any gap is under 0.05 eV. Its Fermi level lies about 0.2 eV above a gap of about 0.4 eV, with 1 electron between them for every 12 atoms, and about 0.1 eV below a gap of about 3.6 eV, with 1 hole between them for every 12 atoms."]}, "run_times": {"relaxation_and_ground_state": ["The learned potential PET-MAD, first guess at the structure, which DFT may not use (12 atoms): 17 s on 4 vCPUs (AMD EPYC).", "r²SCAN single point, 3 runs (12 atoms): from 41 s (100 k-points, light settings) to 84 s (48 k-points, spin-polarised) on 4 vCPUs (Intel Xeon), summing to 3.3 min.", "r²SCAN single point, 21 runs (spin-polarised, light settings): from 17 s to 60 s (both of those: 24 atoms, 56 k-points) on 16 vCPUs, summing to 11 min.", "r²SCAN relaxation, 6 runs (spin-polarised): from 1.8 min (12 atoms, 80 k-points, 5 steps) to 9.8 min (24 atoms, 288 k-points, 4 steps) on 16 vCPUs (Intel Xeon), summing to 37 min.", "r²SCAN single point with band energies, 2 runs (12 atoms, 576 k-points, spin-polarised): 2.4 min (bands at 29 k-points) and 5.0 min (bands at 554 k-points) on 16 vCPUs (Intel Xeon).", "r²SCAN single point with density of states (12 atoms, 105 k-points, 840-point k-mesh for the density of states, spin-polarised): 82 s on 16 vCPUs (Intel Xeon).", "r²SCAN+SOC single point with density of states (12 atoms, 105 k-points, 840-point k-mesh for the density of states): 13 min on 16 vCPUs (Intel Xeon).", "Together these used 19 vCPU-hours."]}}